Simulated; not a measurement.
{"formula": "Sc4Pt5Ag", "space_group": "P4/mmm", "property": "electric field gradients and quadrupole couplings", "method": {"name": "r²SCAN", "program": "dft", "known_error": "These runs use's own PAW data, which differ from the ground state's."}, "notes": ["The gradients are for atoms at rest. Vzz is the tensor's principal value of largest size. A coupling is the size of eQVzz/h, for the isotope's tabulated quadrupole moment Q (Stone, IAEA, INDC(NDS)-0833, 2021). A site's number counts its element's sites in the structure's order.", "Spin–orbit coupling is left out, which can move the gradients at and beside Pt. In our tests it moved some heavy elements' by next to nothing, and Bi's in Bi₂Se₃ by over half."], "caution": "Some of these results are doubtful; see the notes after them.", "structure": {"cell": {"a": 3.403, "c": 14.919}, "sites": [["Sc", "2g", 0, 0, 0.1034], ["Sc", "2g", 0, 0, 0.3116], ["Pt", "1c", 0.5, 0.5, 0], ["Pt", "2h", 0.5, 0.5, 0.202], ["Pt", "2h", 0.5, 0.5, 0.3994], ["Ag", "1b", 0, 0, 0.5]], "relaxed_in": "r²SCAN", "starting_structure": "a calculated one from the Alexandria database"}, "values": {"sites": {"Sc1": {"Vzz_1e21_V_per_m2": 2.01, "asymmetry": 0.0, "isotope": "45Sc", "quadrupole_coupling_size_MHz": 10.7, "highest_NQR_line_MHz": 2.3}, "Sc2": {"Vzz_1e21_V_per_m2": 2.34, "asymmetry": 0.0, "isotope": "45Sc", "quadrupole_coupling_size_MHz": 12.4, "highest_NQR_line_MHz": 2.66}, "Pt1": {"Vzz_1e21_V_per_m2": -11.8, "asymmetry": 0.0, "Vzz_axis": "along c (towards a neighbouring Pt)"}, "Pt2": {"Vzz_1e21_V_per_m2": -13.6, "asymmetry": 0.0, "Vzz_axis": "along c (towards a neighbouring Pt)"}, "Pt3": {"Vzz_1e21_V_per_m2": -14.8, "asymmetry": 0.0, "Vzz_axis": "along c (towards a neighbouring Pt)"}, "Ag": {"Vzz_1e21_V_per_m2": 8.69, "asymmetry": 0.0}}}, "ground_state": {"method": "r²SCAN", "program": "dft", "energy_above_hull_meV_per_atom": 33, "magnetic_order": "none"}, "notes_on_the_results": {"notes": ["By Löwdin's projections in the DFT code, Pt1's d orbitals hold 9.03 electrons, and dxy + dx²−y² − (dxz + dyz)/2 − dz² is +0.08, with z along the axis of Vzz; Pt2's d orbitals hold 9.03 electrons, and dxy + dx²−y² − (dxz + dyz)/2 − dz² is +0.08, with z along the axis of Vzz; Pt3's d orbitals hold 9.11 electrons, and dxy + dx²−y² − (dxz + dyz)/2 − dz² is +0.07, with z along the axis of Vzz. These counts move charge from anions to cations, so they compare only between sites with like neighbours, and to about 0.03 electron. A positive imbalance makes Vzz more positive, but uneven p orbitals, which aren't counted, often outweigh it.", "The gradient at Pt1, Pt2 and Pt3 is what is left of large parts that cancel.", "At Sc1, Sc2 and Ag, a coarser mesh of k-points may change the gradient by up to a quarter, or by 0.04 × 10²¹ V/m² where it is small.", "We haven't compared a gradient at Pt1, Pt2 and Pt3 with measurement, so the known error doesn't cover it."]}, "run_times": {"this_property": ["r²SCAN single point with electric field gradients (10 atoms, 2,312 k-points): 2.9 min on 4 vCPUs (Intel Xeon).", "r²SCAN single point with electric field gradients on a coarser k-mesh as a check (10 atoms, 1,014 k-points): 59 s on 4 vCPUs (Intel Xeon).", "r²SCAN single point (10 atoms, 512 k-points): 26 s on 4 vCPUs (AMD EPYC).", "Together these used 17 vCPU-minutes."]}}